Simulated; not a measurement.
{"formula": "SrYCuTe3", "space_group": "Cmcm", "property": "effective masses", "method": {"name": "r²SCAN+rVV10 without spin–orbit coupling or phonons, as the bare bands' conductivity masses, averaged over each edge's carriers at 300 K", "program": "The DFT code and BoltzTraP2 26.3.1", "known_error": "In our tests against HSE06 with spin–orbit coupling, r²SCAN's mean masses were 8% off for the electrons of 12 semiconductors and 13% off for the holes of nine, which were mostly too light."}, "notes": ["A carrier's mass is the harmonic mean over directions.", "The distance to the next band is the least at one k-point, among the states within 0.1 eV of the edge.", "Spin–orbit coupling on its heavy atoms can change the masses markedly.", "Coordinates of k are in the reciprocal axes of the conventional cell.", "The remaining notes are on the crystal's structure and ground state.", "r²SCAN+rVV10 puts Cu's and Ag's filled d levels too high, so such a compound's gap is typically 0.6 to 1.1 eV too narrow, and can close.", "With spin–orbit coupling a gap in r²SCAN+rVV10 is usually too narrow, so it needn't be nearer the real one than the gap without."], "values": {"electron_mass_mₑ": 0.55, "electron_masses_by_direction_mₑ": {"along a": 0.3, "along b": 0.95, "along c": 0.99}, "electron_density_of_states_mass_mₑ": 0.67, "effective_density_of_conduction_states_at_300_K_per_cm3": 1.4e+19, "conduction_bottom_at": "zone-boundary point k = (0, 1, 0)", "distance_to_the_next_conduction_band_eV": 0.27, "hole_mass_mₑ": 0.58, "hole_masses_by_direction_mₑ": {"along a": 0.46, "along c": 0.48, "along b": 1.1}, "hole_density_of_states_mass_mₑ": 0.93, "effective_density_of_valence_states_at_300_K_per_cm3": 2.2e+19, "valence_top_at": "Γ", "distance_to_the_next_valence_band_eV": 0.0}, "structure": {"cell": {"a": 4.326, "b": 14.418, "c": 11.304}, "sites": [["Sr", "4c", 0, 0.2458, 0.25], ["Y", "4a", 0, 0, 0], ["Cu", "4c", 0, 0.5297, 0.25], ["Te", "4c", 0, 0.9214, 0.25], ["Te", "8f", 0, 0.3587, 0.5659]], "relaxed_in": "r²SCAN+rVV10", "starting_structure": "a calculated one, made by putting other elements into a structure from the Materials Project or the Crystallography Open Database and relaxing it with the learned potential PET-OMat"}, "ground_state": {"method": "r²SCAN+rVV10", "program": "dft", "energy_above_hull_meV_per_atom": 0, "magnetic_order": "none"}, "notes_on_the_results": {"notes": ["Two bands meet at the valence top."]}, "run_times": {"this_property": ["r²SCAN+rVV10 single point with band energies, 6 runs (12 atoms, 80 k-points): from 10 s (bands at 52 k-points) to 18 s (bands at 320 k-points) on 16 vCPUs (AMD EPYC), summing to 93 s.", "BoltzTraP2, band interpolation and Boltzmann transport (12 atoms, 6 bands, 397 irreducible k-points): 17 s on 4 vCPUs (Intel Xeon).", "Together these used 26 vCPU-minutes."]}}